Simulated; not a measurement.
{"step": "CH2* → CH* + H*", "face": "tetragonal MoSi₂(110)", "about": "Part of a network of reactions for the thermal atomic layer deposition of MoSi2 on itself. The slab was cut from the crystal at rev-vdW-DF2's lattice (a = 3.215, c = 7.867 Å), and is 6.8 Å thick, with its lowest 50% of atoms held and Mo and Si outermost. In rev-vdW-DF2 its surface energy is 8% above that of the lowest face that was tried, (112), at chemical potentials midway between those of the film's equilibria with its two neighbouring solids. In rev-vdW-DF2's tests of this slab with Cl, CO and an adatom, a finer k-mesh than the energies' moved an energy of adsorption by up to 0.005 eV (0.2%), a wider cell (where the site was the same) by 0.007 eV (0.3%), and more held layers by 0.04 eV (2.1%), where the percentages are of those energies' mean size. The film is taken to be this form of the crystal, though it may grow in another, or be amorphous.", "method": "Plane-wave PAW DFT in our DFT code. rev-vdW-DF2 made the structures and vibrations, from starts that learned potentials proposed, and r²SCAN+rVV10, optB88-vdW and RPBE are single points on those structures. optB88-vdW is close kin to rev-vdW-DF2, so their agreement shows little, and RPBE has no dispersion, so it binds large fragments too weakly. A star marks what is adsorbed. Each fragment is alone in its cell on a clean face, where a film that grows is crowded and rough. Energies are electronic, with no zero-point energy unless they say so. The slab is Mo28Si56, with its lowest 42 atoms held, in a cell of 1.25 nm² by 22.5 Å, with a dipole correction. Its k-mesh is 2×2 shifted for structures and 3×3 for energies, which are extrapolated from a Gaussian smearing of 0.2 eV. Each energy had a search for lower electronic states. rev-vdW-DF2's also tested for a magnet, and the other methods have spin only where it found one. Wavenumbers are with the slab held still, so by the reduced mass the stretch of a bond to one of its atoms is too low, by up to about half where that atom is much the lighter. Reactants and products are each at their lowest found, and apart, from runs that aren't among those timed here. Atoms count as bonded within 1.22 times the sum of their covalent radii plus 0.1 Å, and hollows of different stacking aren't told apart.", "search": "The learned potential PET-MAD began 18 scans and 40 guesses with the bonds half made, and refined the lowest, which it also tried at 24 other places. Another learned potential climbed from 32 copies of the lowest tops. DFT tried 2 of the lowest paths, and a lower one may exist. Moves between sites and conformers are taken to be faster than the step. One calculator jumped between all these structures, which is the likely cause of any warning on its trajectory's energy.", "known_errors": ["Against 15 barriers of small molecules on Ru, Rh, Ir and NiAl, derived from measurements (three are those of functionals that match molecular beams, one of them RPBE), the mean absolute error was 0.41 eV (46% of the mean size) in rev-vdW-DF2, 0.50 (55%) in r²SCAN+rVV10, 0.35 (39%) in optB88-vdW and 0.16 (18%) in RPBE. On average rev-vdW-DF2 put the 7 from the gas 0.56 eV (77%) too low, the 5 splittings on the surface 0.29 eV (31%) too low and the 3 recombinations 0.28 eV (22%) too high. In rev-vdW-DF2, 29 differences between them of over 0.2 eV (0.87 on average) were 58% off, and 86% had the right sign. So rev-vdW-DF2 missed our pass mark (0.2 eV and 25%, with differences under 50% off and 85% right in sign). RPBE met it. Trends between faces are barely tested. No measured case had a halogen, a precursor or a large ligand, or was on Mo or a silicide.", "A random 162 steps were searched again on PET-MAD alone, about three times as hard and from another seed. In rev-vdW-DF2 its top was over 0.1 eV lower (about 14% of a typical barrier) in 24, and that much higher in 11. Only 10 of the lower ones were converged saddles that lead to the products, and those were at most 0.5 eV lower.", "As a test of the program alone, VASP made r²SCAN+rVV10 single points on the same structures for 1099 steps of smaller fragments without spin. Its barriers differed from our DFT code's by a mean 0.004 eV (0.6% of their mean size), and by at most 0.03."], "outcome": "The top is a saddle that was converged on DFT's forces, with a negative curvature along its mode. DFT relaxations from its two sides gave the structures before and after it. Those could stop at 0.05 eV/Å, so either may be a shelf and no true minimum.", "top_above_the_reactants_eV": {"rev-vdW-DF2": 0.17, "r²SCAN+rVV10": 0.2, "optB88-vdW": 0.18, "RPBE": 0.2, "range": "0.03 eV, 16% of their mean size (0.03 eV without RPBE)"}, "reaction_energy_eV": {"rev-vdW-DF2": -0.51, "r²SCAN+rVV10": -0.59, "optB88-vdW": -0.54, "RPBE": -0.41, "range": "0.18 eV, 35% of their mean size (0.08 eV without RPBE)", "signs": "agree"}, "rates": {"about": "By transition-state theory, at kT/h over the highest in free energy of the top and the two sides, with no tunnelling, diffusion or count of equivalent paths. Where two fragments meet, a constant is per site, and is to be multiplied by both coverages. The adsorbate's atoms vibrate harmonically on a rigid slab, with imaginary modes and those under 50 cm⁻¹ raised to that, which understates the entropy of what is loosely bound.", "°C": [200, 300, 400], "forward": {"rev-vdW-DF2_zero_point_change_to_the_top_eV": -0.09, "rev-vdW-DF2_prefactor_over_the_top_at_300_°C_per_s": "9.6e+12", "log10_rate_constant_per_s": {"rev-vdW-DF2": [12.0, 12.2, 12.4], "r²SCAN+rVV10": [11.7, 12.0, 12.2], "optB88-vdW": [11.9, 12.2, 12.3], "RPBE": [11.7, 12.0, 12.2], "range": [0.3, 0.2, 0.2], "range_without_RPBE": [0.3, 0.2, 0.2]}}, "backward": {"rev-vdW-DF2_zero_point_change_to_the_top_eV": 0.0, "rev-vdW-DF2_prefactor_over_the_top_at_300_°C_per_s": "4.2e+12", "log10_rate_constant_per_s": {"rev-vdW-DF2": [5.3, 6.6, 7.5], "r²SCAN+rVV10": [4.2, 5.7, 6.7], "optB88-vdW": [4.8, 6.2, 7.2], "RPBE": [6.1, 7.2, 8.0], "range": [1.9, 1.5, 1.3], "range_without_RPBE": [1.1, 0.9, 0.8]}}}, "in_rev-vdW-DF2": {"apart": {"CH2*": "C to 1 Mo and 2 Si; H to 1 Mo", "CH*": "C to 2 Mo and 2 Si", "H*": "H to 1 Mo"}, "along_the_path": {"before": {"eV_against_the_top_on_the_structures_mesh": -0.18, "parting_C1–H3_Å": 1.19, "bonded": "C to 1 Mo and 2 Si; H to 1 Mo"}, "top": {"eV_against_the_top_on_the_structures_mesh": 0.0, "parting_C1–H3_Å": 1.58, "bonded": "C to 1 Mo and 2 Si; H to 1 Mo"}, "after": {"eV_against_the_top_on_the_structures_mesh": -0.58, "parting_C1–H3_Å": 2.98, "bonded": "C to 2 Mo and 2 Si; H to 1 Mo"}}, "at_the_top": {"bonds_to_the_slab_Å": {"C1–Si(s)": [1.89, 1.89], "C1–Mo(s)": [2.38], "H3–Mo(s)": [1.79]}, "own_bonds_Å": {"C1–H2": 1.09}, "bader_charge_e": -1.59, "bader_charges_e": {"C1": -1.5, "H2": 0.07, "H3": -0.15}, "work_function_eV": {"clean": 4.45, "with_it": 4.4}, "d_band_centre_of_the_bonded_atoms_when_clean_eV": -0.11, "largest_move_of_a_slab_atom_Å": 0.12, "wavenumbers_cm-1": "875i 324 432 528 627 817 974 1679 3040", "structure_Å": "C1 0.00 0.00 1.26; H2 0.04 0.22 2.33; H3 -0.30 -1.50 1.66; Si(s) 1.42 0.08 0.01; Si(s) -1.29 0.60 0.01; Mo(s) -0.37 -1.93 -0.08"}}, "run_times": ["a search for a fragment's poses with the learned potential PET-MAD (87 atoms): 109 s on 16 vCPUs (AMD EPYC).", "a search for a step's saddles with the learned potential PET-MAD (87 atoms): 704 s on 16 vCPUs (Intel Xeon).", "rev-vdW-DF2 search for a saddle and its ends in our DFT code, with the learned potential PET-MAD choosing the steps (87 atoms): 750 s on 16 vCPUs (AMD EPYC).", "rev-vdW-DF2 relaxation of a slab in our DFT code (84 atoms): 23 s on 16 vCPUs (AMD EPYC).", "rev-vdW-DF2 single point on a slab in our DFT code, with a search for lower electronic states, 3 runs (84 to 87 atoms): 35 to 325 s each on 16 vCPUs (AMD EPYC, Intel Xeon).", "r²SCAN+rVV10 single point on a slab in our DFT code, with a search for lower electronic states, 2 runs (84 to 87 atoms): 251 to 272 s each on 16 vCPUs (Intel Xeon).", "optB88-vdW single point on a slab in our DFT code, with a search for lower electronic states, 2 runs (84 to 87 atoms): 49 to 63 s each on 16 vCPUs (AMD EPYC, Intel Xeon).", "RPBE single point on a slab in our DFT code, with a search for lower electronic states, 2 runs (84 to 87 atoms): 75 to 101 s each on 16 vCPUs (Intel Xeon).", "searches for saddles and their ends with a learned potential, and not DFT (87 atoms): 10 s on one shared H100.", "rev-vdW-DF2 force constants of an adsorbate by finite differences in our DFT code (87 atoms): 277 s on 16 vCPUs (AMD EPYC)."]}